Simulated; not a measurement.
{"formula": "ZnMnIrO6", "space_group": "P-31c", "property": "effective masses", "method": {"name": "r²SCAN+U without spin–orbit coupling or phonons, as the bare bands' conductivity masses, averaged over each edge's carriers at 300 K", "program": "The DFT code and BoltzTraP2 26.3.1"}, "notes": ["A carrier's mass is the harmonic mean over directions.", "The distance to the next band is the least at one k-point, among the states within 0.1 eV of the edge.", "The masses are averaged over magnetic domains.", "Spin–orbit coupling on its heavy atoms can change the masses markedly.", "The moments are held in their order, which a real crystal may have lost at 300 K. Another order, even of nearly the same energy, can halve or double a heavy mass.", "These masses can depend strongly on the U, and with the same U two codes differed by a quarter in one of our tests. Real carriers in such a crystal may hop as small polarons, which are left out.", "The remaining notes are on the crystal's structure and ground state.", "r²SCAN+U can choose the wrong magnetic order, or give one to a crystal that really has none."], "caution": "Some of these results are doubtful; see the notes after them.", "values": {"electron_mass_mₑ": 3.2, "electron_masses_by_direction_mₑ": {"in the ab plane": 2.7, "along c": 4.9}, "electron_density_of_states_mass_mₑ": 4.2, "effective_density_of_conduction_states_at_300_K_per_cm3": 2.2e+20, "distance_to_the_next_conduction_band_of_its_spin_eV": 0.0, "hole_mass_mₑ": 3.7, "hole_masses_by_direction_mₑ": {"in the ab plane": 3.2, "along c": 5.4}, "hole_density_of_states_mass_mₑ": 5.6, "effective_density_of_valence_states_at_300_K_per_cm3": 3.3e+20, "distance_to_the_next_valence_band_of_its_spin_eV": 0.0}, "structure": {"cell": {"a": 4.955, "c": 8.821}, "sites": [["Zn", "2b", 0, 0, 0], ["Mn", "2c", "1/3", "2/3", 0.25], ["Ir", "2d", "2/3", "1/3", 0.25], ["O", "12i", 0.0053, 0.3554, 0.1331]], "relaxed_in": "r²SCAN+U (U = 1.7 eV on Mn)", "starting_structure": "a calculated one from the Alexandria database"}, "ground_state": {"method": "r²SCAN+U", "program": "dft", "energy_above_hull_meV_per_atom": 63, "magnetic_order": "antiferromagnetic", "kind_of_order_is_decided_in_this_method": false}, "notes_on_the_results": {"notes": ["The gap of these bands, 0.54 eV, is well under HSE06's, 1.61, but HSE06 can overstate the gaps of such compounds, so either may be the nearer.", "The real crystal may be a metal, without these band edges.", "The magnetic cell is twice as large as the crystal's primitive cell. That folds the bands, so the next band can be the same one, brought from another wavevector.", "The remaining notes are on the crystal's structure and ground state.", "The magnetic order is undecided, since the states that were compared may fill their orbitals differently.", "The crystal has moments on Ir, which has no U, and in our tests on such compounds the gap in r²SCAN+U was typically a third of HSE06's.", "The ground state leaves out spin–orbit coupling, which is strong on Ir, and can change or remove the moments, and with them the order and any gap.", "A further run with spin–orbit coupling ended with markedly other moments than the ground state's, which may or may not be the coupling's doing."], "on_the_method": {"known_error": "We have no test on magnets or on bands as narrow as its electrons' and holes', whose masses depend strongly on the functional and the U, and whose real carriers often hop as small polarons."}}, "run_times": {"this_property": ["r²SCAN+U single point with band energies, 6 runs (36 atoms, 108 k-points, spin-polarised): from 26 s (bands at 2 k-points) to 2.5 min (bands at 320 k-points) on 16 vCPUs (AMD EPYC), summing to 10 min.", "BoltzTraP2, band interpolation and Boltzmann transport (36 atoms, 20 bands, 553 irreducible k-points): 8 s on 4 vCPUs (Intel Xeon).", "Together these used 2.7 vCPU-hours."]}}